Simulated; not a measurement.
{"formula": "Sr2Ga5Ge", "space_group": "Cmcm", "property": "plasma frequency and Fermi velocity", "method": {"name": "r²SCAN", "program": "The DFT code and BoltzTraP2 26.3.1", "known_error": "In our tests on 28 metals, its plasma frequencies missed the measured ones by 13% in the median and were mostly too high, most of all in the magnets Fe and FeSn, at 1.7 and 2.6 times the measured."}, "notes": ["BoltzTraP2 interpolated the bands from 1881 irreducible k-points. The sums over the Fermi surface are at 300 K, without spin–orbit coupling. The plasma frequency is Drude's, unscreened. All electrons are taken to have one mean free path λ, which isn't calculated. Correlations that make electrons heavier are left out."], "values": {"plasma_frequency_eV": 2.82, "rms_fermi_velocity_1e5_m_per_s": 4.92, "resistivity_times_mean_free_path_1e-16_ohm_m2": 33.8, "lowest_plasma_frequency_eV": 2.51, "highest_plasma_frequency_eV": 3.33, "resistivity_times_mean_free_path_along_best_axis_1e-16_ohm_m2": 25.8, "resistivity_times_mean_free_path_along_worst_axis_1e-16_ohm_m2": 40.5}, "structure": {"cell": {"a": 4.484, "b": 18.207, "c": 8.839}, "sites": [["Sr", "4a", 0, 0, 0], ["Sr", "4c", 0, 0.2042, 0.25], ["Ga", "4c", 0, 0.4287, 0.25], ["Ga", "8f", 0, 0.1791, 0.6097], ["Ga", "8f", 0, 0.3578, 0.5052], ["Ge", "4c", 0, 0.5687, 0.25]], "relaxed_in": "r²SCAN", "starting_structure": "a calculated one from the Alexandria database"}, "ground_state": {"method": "r²SCAN", "program": "dft", "energy_above_hull_meV_per_atom": 52, "magnetic_order": "none"}, "notes_on_the_results": {"notes": ["The plasma frequency is 3.33 eV along a, 2.53 along c and 2.51 along b, with a root mean square of 2.82. On their own k-mesh, these sums have 0.28 states per eV and atom at the Fermi level.", "The resistivity times λ is 25.8 × 10⁻¹⁶ Ω m² along a, 39.3 along c and 40.5 along b, with a harmonic mean of 33.8."]}, "run_times": {"this_property": ["r²SCAN single point with band energies, 9 runs (16 atoms, 160 k-points): from 19 s (bands at 51 k-points) to 1.8 min (bands at 1,881 k-points) on 16 vCPUs (AMD EPYC), summing to 5.8 min.", "BoltzTraP2, band interpolation and Boltzmann transport, 5 runs (16 atoms): from 3 s (6 bands, 51 irreducible k-points) to 18 s (7 bands, 1,881 irreducible k-points) on 4 vCPUs (AMD EPYC), summing to 33 s.", "Together these used 96 vCPU-minutes."]}}